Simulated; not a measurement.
{"formula": "Ca9CdO10", "space_group": "C2/m", "property": "point defect", "of": {"defect": "interstitial Cd"}, "method": {"name": "HSE06 supercell at one k-point, with the atoms held where r²SCAN left them after a search in PBEsol, and corrected for its size", "program": "VASP 6.6.1, with our DFT code for the band gap and the permittivities, and pydefect 0.10.1 for the correction"}, "notes": ["Charges from +2 to 0 were calculated, in a supercell of 60 atoms whose images lie 9.6 Å apart. There, at one mean-value k-point, away from Γ, VASP relaxed seven defect structures with PBEsol, and then, with r²SCAN, the best at each charge that the defect held. A relaxation stops, often at its first step in the second functional, once it is predicted to gain under 4 meV more in the first or 8 meV in the second, and that gain is counted. One that runs out of steps may have up to 50 meV left. The size correction (after Kumagai and Oba) uses a static permittivity of 14.3.", "Each charge's spin was chosen at a k-point that splits degenerate levels, and in PBEsol unless another came close there, so a higher one may be the true one. Only its likeliest places were calculated, so a lower one may have been missed. Only the nearest neighbours are listed, so longer bonds may be left out.", "The remaining notes are on the crystal's structure and ground state.", "The gap in r²SCAN is typically 20 to 30% too narrow, by our tests."], "caution": "Some of these results are doubtful; see the notes after them.", "values": {"host_band_gap_eV": 5.09, "stable_charges": [2, 1, 0], "further_charges_may_be_stable": true, "transition_levels": [{"charges": "+2/+1", "above_valence_band_eV": 4.32, "below_conduction_band_eV": 0.77}, {"charges": "+1/0", "above_valence_band_eV": 4.38, "below_conduction_band_eV": 0.71}]}, "structure": {"cell": {"a": 5.859, "b": 16.909, "c": 5.859, "beta": 109.48}, "sites": [["Ca", "2a", 0, 0, 0], ["Ca", "4g", 0, 0.2006, 0], ["Ca", "4g", 0, 0.4008, 0], ["Ca", "4h", 0, 0.0994, 0.5], ["Ca", "4h", 0, 0.301, 0.5], ["Cd", "2d", 0, 0.5, 0.5], ["O", "4i", 0.2477, 0, 0.7522], ["O", "8j", 0.2481, 0.1006, 0.248], ["O", "8j", 0.2501, 0.1998, 0.75]], "relaxed_in": "r²SCAN", "starting_structure": "a guess, made by putting other elements into another crystal's structure, and relaxing or resizing it with learned potentials"}, "ground_state": {"method": "r²SCAN", "program": "our DFT code", "energy_above_hull_meV_per_atom": 0, "magnetic_order": "none"}, "notes_on_the_results": {"notes": ["VASP then ran HSE06 on three of the defect's structures and on the perfect cell, with the atoms held. Those are the states that were stable in r²SCAN or might become so, and the hybrid hasn't tested any other charge. The valence-band top is the perfect cell's highest level, moved by r²SCAN's step from its k-point to the true top, and the gap of 5.1 eV is HSE06's by our DFT code.", "As the Fermi level rises through the gap, the defect's charge goes from +2 to +1, then 0. (+2/+1) lies 4.32 eV above the valence-band top and 0.77 eV below the conduction-band bottom. (+1/0) lies 4.38 eV above the valence-band top and 0.71 eV below the conduction-band bottom. No negative state was found to be stable in the gap.", "Counting from the valence-band top, the study from r²SCAN's energies, in the same gap, has (+2/+1) at 4.19 eV; (+1/0) at 4.31 eV.", "At a charge of +2, it has 4 O at 2.10 to 2.15 Å and 2 Ca at 2.54 Å. At a charge of +1, with one unpaired electron and 55% of the atoms' spin on one Cd and two O, it has 4 O at 2.21 to 2.26 Å and 4 Ca at 2.53 to 2.56 Å. At a charge of 0, it has 4 O at 2.34 to 2.39 Å and 4 Ca at 2.54 to 2.56 Å.", "No run was made at a negative charge, since the search stops where PBEsol shows no level of the defect's own for more electrons, so such a state isn't ruled out.", "The charge +1 is stable by only 0.03 eV, which is within this method's error, so it may not be stable at all. HSE06 often makes so wide a gap too narrow, by a few tenths of an eV or, in the widest, by over 2 eV, so levels may lie further from one edge or both than is given, and one just inside the true gap may be missed."], "on_the_method": {"known_error": "This sort of defect wasn't checked systematically, but donors' levels deeper than 0.1 eV were 0.3 eV from measured ones on average, and anion vacancies' 0.5 eV."}}, "run_times": {"this_property": ["Our DFT code, r²SCAN single point (20 atoms, 40 k-points): 22 s on 4 vCPUs (Intel Xeon).", "Our DFT code, HSE06 single point with band energies (20 atoms, 24 k-points, bands at 4 k-points): 3.2 min on 16 vCPUs (Intel Xeon).", "Our DFT code, r²SCAN single point with band energies (20 atoms, 75 k-points, bands at 4 k-points): 43 s on 4 vCPUs (Intel Xeon).", "Our DFT code, r²SCAN DFPT Γ-point phonons, permittivity and Born charges with their ground state (20 atoms, 40 k-points, further k-points of its own for the field's response): 29 s on 16 vCPUs (AMD EPYC).", "pydefect, finite-size charge corrections, 9 runs: 1 to 4 s each on 4 vCPUs (AMD EPYC), summing to 25 s.", "Its runs, timed or not, include those on the perfect crystal, and the semilocal search for the defect's structures."]}}